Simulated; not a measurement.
{"formula": "LaIrPtAl5", "space_group": "Imm2", "property": "Mössbauer parameters", "of": {"nucleus": "193Ir"}, "method": {"name": "r²SCAN", "program": "dft", "known_error": "These runs use's own PAW data, which differ from the ground state's."}, "notes": ["Spin–orbit coupling is left out, which can move the gradients at and beside Ir and Pt. In our tests it moved some heavy elements' by next to nothing, and Bi's in Bi₂Se₃ by over half."], "values": {"sites": {"Ir": {"isomer_shift_mm_per_s": 1.17, "quadrupole_splitting_mm_per_s": -0.16, "Vzz_1e21_V_per_m2": -0.96, "asymmetry": 0.68, "Vzz_axis": "along b"}}}, "structure": {"cell": {"a": 4.114, "b": 7.282, "c": 9.951}, "sites": [["La", "2a", 0, 0, 0], ["Ir", "2b", 0, 0.5, 0.2379], ["Pt", "2b", 0, 0.5, 0.7602], ["Al", "2b", 0, 0.5, 0.0004], ["Al", "4d", 0, 0.1859, 0.6599], ["Al", "4d", 0, 0.1911, 0.3434]], "relaxed_in": "r²SCAN", "starting_structure": "a calculated one from the Open Quantum Materials Database"}, "ground_state": {"method": "r²SCAN", "program": "dft", "energy_above_hull_meV_per_atom": 33, "magnetic_order": "none"}, "notes_on_the_results": {"notes": ["The parameters are for atoms at rest. Velocities are for the γ ray of 73 keV. The splitting has the sign of eQVzz, for the ground level's tabulated quadrupole moment Q of +751 mb (Stone, IAEA, INDC(NDS)-0833, 2021).", "At Ir, a coarser mesh of k-points changes the quadrupole splitting by 0.02 mm/s.", "By Löwdin's projections in the DFT code, Ir's d orbitals hold 8.25 electrons, and dxy + dx²−y² − (dxz + dyz)/2 − dz² is +0.03, with z along the axis of Vzz. These counts move charge from anions to cations, so they compare only between sites with like neighbours, and to about 0.03 electron. A positive imbalance makes Vzz more positive, but uneven p orbitals, which aren't counted, often outweigh it.", "The isomer shift is against Ir metal, from the density at the nucleus by a straight line that is fitted to the measured shifts of 7 sites. So few sites make the known error itself unsure, and five of them are complex ions, which we calculated in salts of our own choice."]}, "run_times": {"this_property": ["r²SCAN single point with electric field gradients (8 atoms, 2,880 k-points): 1.7 min on 4 vCPUs (Intel Xeon).", "r²SCAN single point with electric field gradients on a coarser k-mesh as a check (8 atoms, 1,536 k-points): 33 s on 4 vCPUs (Intel Xeon).", "r²SCAN single point (8 atoms, 576 k-points): 24 s on 4 vCPUs (AMD EPYC).", "Together these used 11 vCPU-minutes."]}}